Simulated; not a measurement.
{"title": "Selective deposition: H₂ [hydrogen] on what Mo(CO)₆ [hexacarbonylmolybdenum] leaves on methylated amorphous SiO₂ (a model of SiOCH), with 2.8 Si–CH₃ and 1.4 OH per nm²", "notation": "A star marks what is bound to the surface. CO is carbonyl. Where an atom is called the face's, it may be the fragment's.", "series": [{"series": "Selective deposition: H₂ [hydrogen] on what Mo(CO)₆ [hexacarbonylmolybdenum] leaves on each surface", "what_changes": "the surface"}, {"series": "Selective deposition: H₂ [hydrogen] on what each precursor leaves on methylated amorphous SiO₂ (a model of SiOCH), with 2.8 Si–CH₃ and 1.4 OH per nm²", "what_changes": "the precursor"}, {"series": "Selective deposition: each co-reactant on what Mo(CO)₆ [hexacarbonylmolybdenum] leaves on methylated amorphous SiO₂ (a model of SiOCH), with 2.8 Si–CH₃ and 1.4 OH per nm²", "what_changes": "the co-reactant"}], "method": {"slab": "The slab was cut from a glass that the learned potential PET-MAD-S 1.6 quenched from the melt, and that r²SCAN+rVV10 relaxed to zero stress. Its lower part is held, and the cut bonds there are capped with H or OH. That potential chose which silanols to condense, and CH₃ then took the place of four of the six OH that were left. One OH lies in the open, and the other is sheltered, on a Si that also bears a CH₃. r²SCAN+rVV10 relaxed that, and found none of a learned potential's annealed forms lower. It carries the product of the fastest first reaction that was found, Mo(CO)₆ → Mo(CO)₅* + CO. For this record DFT relaxed all but the 34 held atoms of the slab's 120 (MoSi₂₉C₉H₂₀O₆₁), in a periodic cell of 12.05 by 12.04 Å at 91° (1.45 nm²) that is 30 Å high.", "dft": "Plane-wave PAW DFT, with a cutoff of 540 eV (around which the plane waves fade out), the Γ point alone, Gaussian smearing of 0.01 eV and a dipole correction. Each gas is one molecule in a box, at the same cutoff. Structures were converged on r²SCAN+rVV10's own forces, to 0.03 eV/Å unless a doubt says otherwise, by our optimiser, in which a learned potential only chooses the next point. Each energy is then a single point with a search for lower electronic states, magnetic ones included. The values in HSE06-D3(BJ), optB88-vdW, rev-vdW-DF2 and ωB97M-V are such single points on r²SCAN+rVV10's structures, and not those methods' own minima or saddles.", "search_for_poses": "The bound state is the lowest unreacted one that the searches for reactions met, so only places near the reacting sites were tried.", "search_for_reactions": "The sorts of reaction were chosen by rule, from the molecule's groups and the face's sites. Each was searched with the potential PET-MAD (PET-MAD-S 1.6, learned from r²SCAN without spin), with D3(BJ) added, from many docked starts at a few sites of each kind, by climbing from half-made bonds and by driving them. A second search with a learned potential proposed further paths. DFT followed the likeliest paths of the likeliest sorts, going by their tops and by how firmly their products are held. A product is its own path's, and a lower one may lie at another site. A saddle has a negative curvature in DFT, and was followed down on both sides. No barrier was searched for between the gas, the bound state and a path's own start. A lower path, or another reaction altogether, may exist.", "warnings": "The optimiser's points go through the program's interface for dynamics, which can warn of a trajectory's energy whenever the search jumps to an unrelated structure. A real change of electronic state at a given structure shows against its single point, and is then listed as a doubt.", "states": "All of these are r²SCAN+rVV10's, unless a key names another method. An atom's number is its place in the cell, and a bonded neighbour is any atom within about 1.3 times the sum of the covalent radii, which at a saddle can be a mere contact. Energies count from the surface before the step, with any arriving gas far away. An imaginary wavenumber is from DFT's curvature along a direction that the optimiser's model gave, so its size is a lower limit. A slab's gap and edges are those of the whole thin slab at its k-points, surface states and underside included, so they aren't the material's own. Where a molecule has no bound empty level, its LUMO is a state of its box. The dipole is the whole cell's, and is positive where its positive end is on top. Lists of vibrations hold the other atoms still, and so can give a smaller imaginary one. Positions are those of the molecule and the atoms that hold it, with the vacuum along +z."}, "known_errors": ["This method's transition states missed our check against measurements: r²SCAN+rVV10 put 18 of 19, mostly of small molecules on silicon and metals, lower against the gas than experiments do, and was off by 0.38 eV on average (76% of their mean size, or 3.7 decades in a rate at 250 °C), and rev-vdW-DF2 by 0.30 eV (59%). A second check judged r²SCAN+rVV10's mean errors by pass marks that we fixed beforehand. Its measurements are mostly of small molecules, and its desorptions mostly of weakly bound ones, near 200 K. The 55 free-energy barriers to desorption from metals were 22% off, mostly too high, which passes, but is no better than guessing one value for all (rev-vdW-DF2 was 30% off, mostly too low, and misses). Without Au and Ag r²SCAN+rVV10's error is 32%, which would miss. The 31 on bare oxides and graphite were 18% off, which passes (rev-vdW-DF2 was 29% off, and misses). The 20 prefactors of desorption were 1.5 decades off, mostly too high, which only just passes, but is no better than guessing one value for all. The 16 free-energy barriers to a first reaction on metals were 26% off, mostly too low, which misses (rev-vdW-DF2 was 26% off, mostly too low, and misses). The 14 free-energy barriers to a layer's decomposition on metals were 51% off, mostly too high, which misses, and is no better than guessing one value for all (rev-vdW-DF2 was 50% off, and misses). The worst was four times too high, in a perfect layer that left its fragments no free site, and 3 more layers gave no value. The 10 chances that a precursor reacts at a collision were 4.2 decades off, too high in 8, which misses, and is no better than guessing one value for all (rev-vdW-DF2 was 4.0 decades off, too high in 8, and misses). About half of those references are our estimates from the dose that saturates a face, whereas the calculation is for its best site. The 12 chances that H₂ or CH₄ reacts at a collision with a metal were 1.6 decades off, too high in 12, which passes (rev-vdW-DF2 was 1.0 decades off, too high in 10, and passes). The 43 full layers' densities were 27% off, which misses. On metals the outcome was right for 42 of 43 molecules that react on heating, and 18 of 27 that leave whole, which misses. Another 5 of its slowest cases hadn't ended. No rate was checked for a precursor of Mo, Ru or Hf, on a native oxide, or for any precursor on a layer.", "In r²SCAN+rVV10, 39 bound states moved by 0.02 eV on average (1% of the binding), and by 0.2 eV at most. The tops of 34 fastest reactions moved by 0.11 eV (11% of the barrier): four were lower by 0.1 to 0.5 eV, and three were higher, the worst by 0.8 and 1.2 eV. Once a slower reaction's top fell by 0.5 eV, which made it the fastest. Both searches share their potentials and their rules for sites, so they can miss the same path.", "Outside the rates, energies are electronic ones, extrapolated to no smearing, with no zero-point, thermal or entropy terms and no spin–orbit coupling. They hold for this slab and coverage, and the slab's size wasn't varied for this case.", "The face is one ideal slab, without steps, defects or impurities other than any that its description names, and it carries one such molecule in each cell.", "These are calculated steps on ideal slabs, and no forecast of whether or where a film grows, even where the methods agree. A rule that we built on such steps called 22 of 50 published cases of selective deposition rightly (44%), where always saying “no selectivity” gets 25.", "The SiOCH slab may not be in its lowest form. "], "doubts": ["This is one patch of 1.5 nm² of one glass, whose sites differ from each other and from other patches'. It has strained small rings, and hollows about 5 Å deep. Its methyls are all on top, where a real low-k film also has them inside, and often pores."], "binding": {"value": {"quantity": "adsorption energy, which is negative where it binds. With its sign turned it's the barrier to desorption, if none lies in the way of adsorption", "eV": {"r²SCAN+rVV10": -0.08, "HSE06-D3(BJ)": -0.12, "optB88-vdW": -0.15, "rev-vdW-DF2": -0.1, "ωB97M-V": -0.11}, "agreement": "The slab's 5 methods with dispersion agree on the sign, and span 0.07 eV, about a value near zero."}, "held_by": "no bond or hydrogen bond, going by distances", "shortest_distances_Å": {"its H to the face's O": 2.57}, "states": {"the surface alone": {"bonded_neighbours_Å": {"O38": "Si34 1.63, Si45 1.63", "O63": "Si48 1.62, Si74 1.67"}, "bader_charges_e": {"O38": -1.68, "O63": -1.68}, "gap_eV": {"r²SCAN+rVV10": 2.9, "HSE06-D3(BJ)": 3.63}, "band_edges_from_the_vacuum_eV": {"r²SCAN+rVV10": {"highest_filled": -6.16, "lowest_empty": -3.26}, "HSE06-D3(BJ)": {"highest_filled": -6.53, "lowest_empty": -2.9}}, "dipole_e_Å": -0.75}, "the free molecule": {"bonded_neighbours_Å": {"H121": "H122 0.74", "H122": "H121 0.74"}, "bader_charges_e": {"H121": 0.0, "H122": 0.0}, "homo_lumo_gap_eV": {"r²SCAN+rVV10": 10.91, "HSE06-D3(BJ)": 11.49}}, "the bound molecule": {"bonded_neighbours_Å": {"O38": "Si34 1.63, Si45 1.63", "O63": "Si48 1.62, Si74 1.67", "H121": "H122 0.74", "H122": "H121 0.74"}, "bader_charges_e": {"O38": -1.68, "O63": -1.68, "H121": 0.0, "H122": 0.0, "sum over the atoms from the gas": 0.0}, "gap_eV": {"r²SCAN+rVV10": 2.9, "HSE06-D3(BJ)": 3.63}, "dipole_e_Å": -0.75}}, "vibrations": {"method": "r²SCAN+rVV10, harmonic, with imaginary wavenumbers written as negative", "moving_atoms": "H2", "zero_point_energy_less_the_reactants_eV": 0.05, "wavenumbers_per_cm": [4382, 269, 253, 166, 123, -20]}, "positions_Å": "Si34 2.66 19.07 10.58; O38 3.94 19.09 11.60; Si45 4.80 20.44 11.92; Si48 7.40 14.45 12.04; O63 6.90 14.80 13.54; Si74 7.23 13.92 14.92; H121 4.31 16.74 12.99; H122 4.82 16.29 13.28"}, "reactions": [{"sort": "displacement of the whole fragment from the face", "equation": "Mo(CO)₅* + H₂ → Mo(CO)₅(H₂), which leaves the face", "reacting_bonds": {"where_the_path's_search_began": "at the grafted Mo", "bonds_to_form": ["Mo110–H122"], "bonds_to_break": ["Mo110–O76"], "pairs_that_the_search_drew_together": ["Mo110–H121"], "bonds_free_to_break_or_stay": ["H121–H122"]}, "outcome": "One saddle was found on the path. DFT relaxed another start at this site to a minimum with the by-product still adsorbed, and that gives the products on the surface. No way to it was joined.", "values": [{"quantity": "barrier, from the bound molecule to the highest saddle", "eV": {"r²SCAN+rVV10": 0.48, "HSE06-D3(BJ)": 0.47, "optB88-vdW": 0.51, "rev-vdW-DF2": 0.46, "ωB97M-V": 0.48}, "agreement": "The slab's 5 methods with dispersion span 0.05 eV, or 10% of r²SCAN+rVV10's value."}, {"quantity": "energy of the highest saddle, from the reactants apart", "eV": {"r²SCAN+rVV10": 0.39, "HSE06-D3(BJ)": 0.35, "optB88-vdW": 0.35, "rev-vdW-DF2": 0.36, "ωB97M-V": 0.37}, "agreement": "The slab's 5 methods with dispersion agree on the sign, and span 0.04 eV, or 10% of r²SCAN+rVV10's value."}, {"quantity": "reaction energy with all the products on the surface, from the reactants apart", "eV": {"r²SCAN+rVV10": -0.13, "HSE06-D3(BJ)": -0.15, "optB88-vdW": -0.13, "rev-vdW-DF2": -0.11, "ωB97M-V": -0.21}, "agreement": "The slab's 5 methods with dispersion agree on the sign, and span 0.10 eV, or 77% of r²SCAN+rVV10's value."}, {"quantity": "reaction energy with the by-product in the gas, from the reactants apart", "eV": {"r²SCAN+rVV10": 0.45, "HSE06-D3(BJ)": 0.52, "optB88-vdW": 0.61, "rev-vdW-DF2": 0.37, "ωB97M-V": 0.4}, "agreement": "The slab's 5 methods with dispersion agree on the sign, and span 0.24 eV, or 53% of r²SCAN+rVV10's value."}, {"quantity": "desorption energy of the by-product, which includes the surface's relaxation afterwards, with no barrier searched for", "eV": {"r²SCAN+rVV10": 0.59, "HSE06-D3(BJ)": 0.67, "optB88-vdW": 0.74, "rev-vdW-DF2": 0.49, "ωB97M-V": 0.61}, "agreement": "The slab's 5 methods with dispersion agree on the sign, and span 0.25 eV, or 42% of r²SCAN+rVV10's value."}], "notes": ["HSE06-D3(BJ)'s values are less sure, since the program warned of the path's end, the leaving gas and the products together on the surface (dispersion reference change)."], "states": [{"state": "the path's start", "is": "a minimum", "energy_eV": -0.08, "lengths_Å": {"Mo110–H122": 6.44, "Mo110–O76": 2.44, "Mo110–H121": 6.92, "H121–H122": 0.74}, "bonded_neighbours_Å": {"O76": "Si67 1.63, Si69 1.66, Mo110 2.44", "Mo110": "C115 1.95, C113 2.02, C117 2.05, C119 2.05, C111 2.05, O76 2.44", "H121": "H122 0.74", "H122": "H121 0.74"}, "bader_charges_e": {"O76": -1.67, "Mo110": 1.44, "H121": 0.0, "H122": 0.0, "sum over the atoms from the gas": 0.0}, "gap_eV": {"r²SCAN+rVV10": 2.9, "HSE06-D3(BJ)": 3.63}, "dipole_e_Å": -0.75}, {"state": "the saddle", "is": "a saddle", "energy_eV": 0.39, "lengths_Å": {"Mo110–H122": 2.82, "Mo110–O76": 3.1, "Mo110–H121": 2.7, "H121–H122": 0.75}, "angles_deg": {"O76–Mo110–H122": 51, "H121–H122–Mo110": 74}, "imaginary_wavenumber_per_cm": 137, "bonded_neighbours_Å": {"O76": "Si67 1.61, Si69 1.63", "Mo110": "C115 1.93, C113 2.03, C117 2.05, C119 2.05, C111 2.05", "H121": "H122 0.75", "H122": "H121 0.75"}, "bader_charges_e": {"O76": -1.68, "Mo110": 1.41, "H121": -0.02, "H122": 0.03}, "gap_eV": {"r²SCAN+rVV10": 2.61, "HSE06-D3(BJ)": 3.35}, "dipole_e_Å": -0.64}, {"state": "the path's end", "is": "a minimum", "energy_eV": -0.03, "lengths_Å": {"Mo110–H122": 1.97, "Mo110–O76": 3.84, "Mo110–H121": 1.96, "H121–H122": 0.8}, "bonded_neighbours_Å": {"O76": "Si67 1.60, Si69 1.63", "Mo110": "H121 1.96, H122 1.97, C115 1.99, C113 2.03, C119 2.05, C117 2.05, C111 2.05", "H121": "H122 0.80, Mo110 1.96", "H122": "H121 0.80, Mo110 1.97"}, "bader_charges_e": {"O76": -1.68, "Mo110": 1.38, "H121": -0.03, "H122": 0.01}, "gap_eV": {"r²SCAN+rVV10": 3.35, "HSE06-D3(BJ)": 4.1}, "dipole_e_Å": -0.43}, {"state": "the surface after the step", "is": "a minimum", "bonded_neighbours_Å": {"O76": "Si67 1.60, Si69 1.62"}, "bader_charges_e": {"O76": -1.67}, "gap_eV": {"r²SCAN+rVV10": 6.29, "HSE06-D3(BJ)": 7.32}, "band_edges_from_the_vacuum_eV": {"r²SCAN+rVV10": {"highest_filled": -7.73, "lowest_empty": -1.43}, "HSE06-D3(BJ)": {"highest_filled": -8.57, "lowest_empty": -1.24}}, "dipole_e_Å": -0.14}, {"state": "the leaving gas", "is": "a molecule of MoC₅H₂O₅", "lengths_Å": {"Mo110–H122": 1.96, "Mo110–H121": 1.96, "H121–H122": 0.8}, "bonded_neighbours_Å": {"Mo110": "H122 1.96, H121 1.96, C115 1.99, C113 2.05, C117 2.05, C111 2.05, C119 2.05", "H121": "H122 0.80, Mo110 1.96", "H122": "H121 0.80, Mo110 1.96"}, "bader_charges_e": {"Mo110": 1.36, "H121": -0.02, "H122": -0.02}, "homo_lumo_gap_eV": {"r²SCAN+rVV10": 3.44, "HSE06-D3(BJ)": 4.19}}, {"state": "the products together on the surface", "bonded_neighbours_Å": {"O76": "Si67 1.60, Si69 1.62", "Mo110": "H122 1.96, H121 1.96, C111 1.99, C113 2.03, C115 2.04, C117 2.05, C119 2.06", "H121": "H122 0.80, Mo110 1.96", "H122": "H121 0.80, Mo110 1.96"}, "bader_charges_e": {"O76": -1.67, "Mo110": 1.38, "H121": -0.03, "H122": 0.0}, "gap_eV": {"r²SCAN+rVV10": 3.38, "HSE06-D3(BJ)": 4.14}, "dipole_e_Å": -0.24}], "vibrations_at_its_top": {"method": "r²SCAN+rVV10, harmonic, with imaginary wavenumbers written as negative", "moving_atoms": "C5H3MoO6", "zero_point_energy_less_the_reactants_eV": 0.07, "wavenumbers_per_cm": [4291, 3711, 2130, 2040, 2015, 1998, 1976, 946, 812, 642, 611, 610, 579, 565, 556, 543, 501, 488, 462, 424, 420, 410, 393, 383, 370, 365, 344, 335, 332, 260, 196, 107, 99, 89, 87, 82, 72, 66, 60, 51, 44, 33, 21, 15, -169]}, "positions_Å": {"the saddle": "Si67 3.35 10.29 13.94; Si69 5.98 11.25 14.41; O76 4.51 10.75 14.95; Mo110 3.68 11.38 17.86; C111 4.01 9.40 17.42; O112 4.21 8.29 17.24; C113 1.69 11.12 17.57; O114 0.56 10.96 17.43; C115 3.46 10.86 19.71; O116 3.32 10.54 20.81; C117 5.69 11.59 18.20; O118 6.81 11.67 18.44; C119 3.39 13.31 18.48; O120 3.23 14.36 18.91; H121 2.95 13.04 15.86; H122 3.66 13.07 15.61", "the surface after the step": "Si67 3.35 10.28 13.96; Si69 5.96 11.25 14.41; O76 4.53 10.71 14.95"}}, {"sort": "displacement of the fragment's CO", "equation": "Mo(CO)₅* + H₂ → Mo(CO)₄(H₂)* + CO", "reacting_bonds": {"where_the_path's_search_began": "at the grafted Mo", "bonds_to_form": ["Mo110–H122"], "bonds_to_break": ["Mo110–C113"], "pairs_that_the_search_drew_together": ["Mo110–H121"], "bonds_free_to_break_or_stay": ["H121–H122"]}, "outcome": "Two saddles were found on the path.", "values": [{"quantity": "barrier, from the bound molecule to the highest saddle", "eV": {"r²SCAN+rVV10": 1.43, "HSE06-D3(BJ)": 1.36, "optB88-vdW": 1.41, "rev-vdW-DF2": 1.39, "ωB97M-V": 1.27}, "agreement": "The slab's 5 methods with dispersion span 0.16 eV, or 11% of r²SCAN+rVV10's value."}, {"quantity": "energy of the highest saddle, from the reactants apart", "eV": {"r²SCAN+rVV10": 1.34, "HSE06-D3(BJ)": 1.24, "optB88-vdW": 1.26, "rev-vdW-DF2": 1.29, "ωB97M-V": 1.16}, "agreement": "The slab's 5 methods with dispersion agree on the sign, and span 0.18 eV, or 13% of r²SCAN+rVV10's value."}, {"quantity": "reaction energy with all the products on the surface, from the reactants apart", "eV": {"r²SCAN+rVV10": 0.99, "HSE06-D3(BJ)": 0.87, "optB88-vdW": 1.0, "rev-vdW-DF2": 1.0, "ωB97M-V": 0.71}, "agreement": "The slab's 5 methods with dispersion agree on the sign, and span 0.29 eV, or 29% of r²SCAN+rVV10's value."}, {"quantity": "reaction energy with the by-product in the gas, from the reactants apart", "eV": {"r²SCAN+rVV10": 1.22, "HSE06-D3(BJ)": 1.12, "optB88-vdW": 1.25, "rev-vdW-DF2": 1.22, "ωB97M-V": 0.92}, "agreement": "The slab's 5 methods with dispersion agree on the sign, and span 0.33 eV, or 27% of r²SCAN+rVV10's value."}, {"quantity": "desorption energy of the by-product, which includes the surface's relaxation afterwards, with no barrier searched for", "eV": {"r²SCAN+rVV10": 0.22, "HSE06-D3(BJ)": 0.24, "optB88-vdW": 0.26, "rev-vdW-DF2": 0.22, "ωB97M-V": 0.21}, "agreement": "The slab's 5 methods with dispersion agree on the sign, and span 0.05 eV, or 23% of r²SCAN+rVV10's value."}], "notes": ["Where two minima follow each other on the path, the saddle between them wasn't located. They can differ in conformation or in bonding.", "HSE06-D3(BJ)'s values are less sure, since the program warned of the path's end and the surface after the step (dispersion reference change)."], "states": [{"state": "saddle 2", "is": "a saddle", "energy_eV": 1.34, "lengths_Å": {"Mo110–H122": 2.84, "Mo110–C113": 6.4, "Mo110–H121": 3.0, "H121–H122": 0.75}, "angles_deg": {"C113–Mo110–H122": 160, "H121–H122–Mo110": 95}, "imaginary_wavenumber_per_cm": 97, "bonded_neighbours_Å": {"Mo110": "C117 1.90, C115 1.94, C111 2.03, C119 2.04, O76 2.35", "C113": "O114 1.12", "H121": "H122 0.75", "H122": "H121 0.75"}, "bader_charges_e": {"Mo110": 1.37, "C113": 1.2, "H121": 0.01, "H122": -0.01}, "gap_eV": {"r²SCAN+rVV10": 2.69, "HSE06-D3(BJ)": 3.47}, "dipole_e_Å": -0.87}, {"state": "the path's end", "is": "a minimum", "energy_eV": 0.99, "lengths_Å": {"Mo110–H122": 1.98, "Mo110–C113": 6.25, "Mo110–H121": 1.98, "H121–H122": 0.79}, "bonded_neighbours_Å": {"Mo110": "C115 1.94, C117 1.95, C119 2.04, C111 2.04, H122 1.98, H121 1.98, O76 2.45", "C113": "O114 1.12", "H121": "H122 0.79, Mo110 1.98", "H122": "H121 0.79, Mo110 1.98"}, "bader_charges_e": {"Mo110": 1.35, "C113": 1.2, "H121": -0.02, "H122": -0.01}, "gap_eV": {"r²SCAN+rVV10": 2.99, "HSE06-D3(BJ)": 3.77}, "dipole_e_Å": -0.74}, {"state": "the surface after the step", "is": "a minimum", "lengths_Å": {"Mo110–H122": 1.98, "Mo110–H121": 1.98, "H121–H122": 0.79}, "bonded_neighbours_Å": {"Mo110": "C115 1.94, C117 1.95, C119 2.04, C111 2.04, H121 1.98, H122 1.98, O76 2.45", "H121": "H122 0.79, Mo110 1.98", "H122": "H121 0.79, Mo110 1.98"}, "bader_charges_e": {"Mo110": 1.35, "H121": -0.02, "H122": -0.01}, "gap_eV": {"r²SCAN+rVV10": 2.96, "HSE06-D3(BJ)": 3.74}, "band_edges_from_the_vacuum_eV": {"r²SCAN+rVV10": {"highest_filled": -5.83, "lowest_empty": -2.88}, "HSE06-D3(BJ)": {"highest_filled": -6.25, "lowest_empty": -2.52}}, "dipole_e_Å": -0.88}]}], "other_sorts_that_were_searched": [{"sort": "scission of its H–H bond across the fragment's bond to the face", "equation": "Mo(CO)₅* + H₂ → MoH(CO)₅* + H*, with that H on an atom that held the fragment", "outcome": "The potential ranked it behind those above, so DFT didn't follow it."}], "rates": {"about": "Rates are by transition-state theory, from each named method's energies on r²SCAN+rVV10's structures, with a value for each temperature. The spread is the range of the methods' logarithms. rev-vdW-DF2 and optB88-vdW are close kin, so their agreement shows little. Gases are ideal, with their translation, rigid rotation, symmetry number and spin. Calculated vibrations are r²SCAN+rVV10's harmonic ones, of the whole molecule and of the surface's light atoms that it engages. A small imaginary one counts as real, and any under 50 cm⁻¹ is raised to that. Every site is taken to cover 0.2 nm², to match the calculated one, to ignore its neighbours and to trap each molecule that strikes it while it's empty. Desorption follows from that by detailed balance. “At once” marks a constant over kT/h, about 10¹³ s⁻¹, where this theory fails and no spread is given. A reaction's rate is how fast an unreacted site is converted for good, if that were its only reaction. A product can fall back until its by-product leaves, or until a further step uses it up, which is assumed to take a second. Only the time that a site spends unreacted is counted, so a rate can exceed that step's. The rate includes the wait for a molecule, so it can't exceed the collisions, and methods that all reach that limit may still differ on the barrier. Tunnelling, other conformers and a weakly bound molecule's free gliding are left out, so the spread isn't the whole error. These are single steps on an ideal face, and not rates of growth.", "celsius": [150, 250, 350, 450], "gas_pressure_Pa": 10, "log10_collisions_with_a_site_per_second": [5.3, 5.2, 5.2, 5.1], "the_whole_molecule": {"vibrations": "calculated", "entropy_of_adsorption_J_per_mol_K_at_250_C_and_1_bar": -67, "desorption": {"log10_prefactor_per_second_at_250_C": 12.5, "arrhenius_activation_energy_eV_at_250_C": {"rev-vdW-DF2": 0.01, "optB88-vdW": 0.06, "HSE06-D3(BJ)": 0.03, "ωB97M-V": 0.02}, "log10_rate_constant_per_second": {"r²SCAN+rVV10": [12.6, 12.6, 12.6, 12.5], "rev-vdW-DF2": [12.3, 12.4, 12.4, 12.4], "optB88-vdW": [11.8, 11.9, 12.0, 12.0], "HSE06-D3(BJ)": [12.1, 12.2, 12.3, 12.3], "ωB97M-V": [12.3, 12.3, 12.3, 12.3], "spread": [0.8, 0.7, 0.6, 0.5]}}, "log10_share_of_sites_taken_if_it_did_not_react": {"r²SCAN+rVV10": [-7.3, -7.4, -7.4, -7.4], "rev-vdW-DF2": [-7.1, -7.2, -7.2, -7.2], "optB88-vdW": [-6.5, -6.7, -6.8, -6.9], "HSE06-D3(BJ)": [-6.9, -7.0, -7.1, -7.1], "ωB97M-V": [-7.0, -7.1, -7.2, -7.2], "spread": [0.8, 0.7, 0.6, 0.5]}}, "reactions": [{"equation": "Mo(CO)₅* + H₂ → Mo(CO)₅(H₂), which leaves the face", "vibrations": "calculated", "over_its_transition_state_from_the_bound_molecule": {"log10_prefactor_per_second_at_250_C": 11.8, "arrhenius_activation_energy_eV_at_250_C": {"r²SCAN+rVV10": 0.48, "rev-vdW-DF2": 0.47, "optB88-vdW": 0.51, "HSE06-D3(BJ)": 0.48, "ωB97M-V": 0.49}, "log10_rate_constant_per_second": {"r²SCAN+rVV10": [6.0, 7.1, 7.8, 8.4], "rev-vdW-DF2": [6.2, 7.2, 8.0, 8.5], "optB88-vdW": [5.7, 6.8, 7.6, 8.2], "HSE06-D3(BJ)": [6.0, 7.1, 7.9, 8.4], "ωB97M-V": [5.9, 7.1, 7.8, 8.4], "spread": [0.5, 0.4, 0.4, 0.3]}}, "log10_reverse_rate_constant_per_second": {"r²SCAN+rVV10": [7.6, 8.8, 9.6, 10.2], "rev-vdW-DF2": [8.3, 9.3, 10.0, 10.5], "optB88-vdW": [8.2, 9.3, 10.0, 10.5], "HSE06-D3(BJ)": [7.9, 9.0, 9.8, 10.3], "ωB97M-V": [6.9, 8.2, 9.1, 9.7], "spread": [1.4, 1.1, 0.9, 0.8]}, "desorption_of_its_by_product": {"log10_rate_constant_per_second": {"r²SCAN+rVV10": [12.0, "at once", "at once", "at once"], "rev-vdW-DF2": ["at once", "at once", "at once", "at once"], "optB88-vdW": [10.2, 11.6, 12.6, "at once"], "HSE06-D3(BJ)": [11.0, 12.3, 13.1, "at once"], "ωB97M-V": [11.7, 12.9, "at once", "at once"]}}, "log10_chance_that_a_colliding_molecule_reacts_before_it_leaves": {"r²SCAN+rVV10": [-6.6, -5.5, -4.7, -4.1], "rev-vdW-DF2": [-6.2, -5.2, -4.4, -3.9], "optB88-vdW": [-6.1, -5.1, -4.4, -3.8], "HSE06-D3(BJ)": [-6.1, -5.1, -4.4, -3.9], "ωB97M-V": [-6.3, -5.3, -4.5, -4.0], "spread": [0.5, 0.4, 0.3, 0.3]}, "log10_rate_per_site_per_second_if_it_were_the_only_reaction": {"r²SCAN+rVV10": [-1.3, -0.3, 0.5, 1.0], "rev-vdW-DF2": [-0.9, 0.1, 0.7, 1.2], "optB88-vdW": [-0.8, 0.1, 0.8, 1.3], "HSE06-D3(BJ)": [-0.9, 0.1, 0.8, 1.3], "ωB97M-V": [-1.1, -0.1, 0.6, 1.2], "spread": [0.5, 0.4, 0.3, 0.3]}}, {"equation": "Mo(CO)₅* + H₂ → Mo(CO)₄(H₂)* + CO", "vibrations": "calculated", "over_its_transition_state_from_the_bound_molecule": {"log10_prefactor_per_second_at_250_C": 14.3, "log10_rate_constant_per_second": {"r²SCAN+rVV10": [-2.6, 0.7, 2.8, 4.4], "rev-vdW-DF2": [-2.2, 1.0, 3.1, 4.7], "optB88-vdW": [-2.4, 0.8, 3.0, 4.5], "HSE06-D3(BJ)": [-1.8, 1.3, 3.4, 4.9], "ωB97M-V": [-0.7, 2.1, 4.1, 5.5], "spread": [1.9, 1.4, 1.3, 1.1]}}, "log10_rate_per_site_per_second_if_it_were_the_only_reaction": {"r²SCAN+rVV10": [-9.9, -6.7, -4.6, -3.0], "rev-vdW-DF2": [-9.3, -6.2, -4.2, -2.7], "optB88-vdW": [-9.0, -6.1, -4.1, -2.6], "HSE06-D3(BJ)": [-8.7, -5.7, -3.7, -2.3], "ωB97M-V": [-7.8, -5.0, -3.1, -1.7], "spread": [2.1, 1.7, 1.5, 1.3]}}]}, "notes_on_the_results": {"doubts": ["The fragment is taken as given. By r²SCAN+rVV10 at 250 °C and 10 Pa it forms at 10^-7.6 s⁻¹ for each site."]}, "run_times": ["r²SCAN+rVV10 relaxation, with the learned potential PET-MAD choosing the steps, 11 runs (109 to 122 atoms): 50 to 383 s each on 16 vCPUs (AMD EPYC, Intel Xeon).", "r²SCAN+rVV10 single point, with a search for lower electronic states, 20 runs (109 to 122 atoms): 61 to 306 s each on 16 vCPUs (AMD EPYC, Intel Xeon).", "r²SCAN+rVV10 relaxation of a molecule in the DFT code, with the learned potential PET-MAD choosing the steps, 3 runs (2 to 13 atoms): 13 to 100 s each on 8 vCPUs (AMD EPYC, Intel Xeon).", "r²SCAN+rVV10 single point of a molecule in the DFT code, with a search for lower electronic states, 3 runs (2 to 13 atoms): 18 to 58 s each on 8 vCPUs (AMD EPYC, Intel Xeon).", "search for the step's paths with the learned potential PET-MAD and D3(BJ), 3 runs (122 atoms): 2,613 to 4,914 s each on 32 vCPUs (Intel Xeon).", "first guesses at the step's saddles with the learned potential PET-MAD and D3(BJ), 3 runs (122 atoms): 335 to 402 s each on 16 vCPUs (Intel Xeon).", "searches for saddles and their ends with a learned potential, and not DFT, 8 runs (122 atoms): 5 to 319 s each on one shared H100.", "turning groups about their bonds, with no energies, 2 runs: 3 s each on 4 vCPUs (AMD EPYC).", "checks of the proposed structures with the learned potential PET-MAD and D3(BJ), 2 runs (122 atoms): 217 to 290 s each on 8 vCPUs (AMD EPYC).", "r²SCAN+rVV10 search for saddles and their ends in the DFT code, with the learned potential PET-MAD choosing the steps, 2 runs (122 atoms): 818 to 1,333 s each on 32 vCPUs (AMD EPYC).", "anneals by molecular dynamics, and relaxations with a learned potential, and not DFT, 2 runs (109 to 120 atoms): 11 to 32 s each on one shared H100.", "rev-vdW-DF2 single point of a molecule in the DFT code, with a search for lower electronic states, 3 runs (2 to 13 atoms): 10 to 93 s each on 8 vCPUs (AMD EPYC, Intel Xeon).", "optB88-vdW single point of a molecule in the DFT code, with a search for lower electronic states, 3 runs (2 to 13 atoms): 10 to 95 s each on 8 vCPUs (AMD EPYC, Intel Xeon).", "HSE06-D3(BJ) single point of a molecule in the DFT code, with a search for lower electronic states, 2 runs (2 atoms): 9 to 41 s each on 8 vCPUs (AMD EPYC, Intel Xeon).", "ωB97M-V single point of a molecule in the DFT code, with a search for lower electronic states, 2 runs (2 atoms): 25 to 83 s each on 8 vCPUs (AMD EPYC, Intel Xeon).", "rev-vdW-DF2 single point, with a search for lower electronic states, 2 runs (120 to 122 atoms): 53 to 72 s each on 16 vCPUs (Intel Xeon).", "optB88-vdW single point, with a search for lower electronic states, 2 runs (120 to 122 atoms): 113 to 181 s each on 16 vCPUs (Intel Xeon).", "HSE06-D3(BJ) single point, with a search for lower electronic states, 2 runs (120 to 122 atoms): 241 to 480 s each on 16 vCPUs (AMD EPYC, Intel Xeon).", "ωB97M-V single point, with a search for lower electronic states, 2 runs (120 to 122 atoms): 618 to 1,032 s each on 16 vCPUs (AMD EPYC).", "rev-vdW-DF2 single points on 5 structures in the DFT code, with a search for lower electronic states (122 atoms): 924 s on 16 vCPUs (Intel Xeon).", "optB88-vdW single points on 5 structures in the DFT code, with a search for lower electronic states (122 atoms): 438 s on 16 vCPUs (Intel Xeon).", "HSE06-D3(BJ) single points on 5 structures in the DFT code, with a search for lower electronic states (122 atoms): 3,854 s on 16 vCPUs (Intel Xeon).", "ωB97M-V single points on 5 structures in the DFT code, with a search for lower electronic states (122 atoms): 11,520 s on 16 vCPUs (Intel Xeon).", "HSE06-D3(BJ) single point of a molecule in the DFT code, with a search for lower electronic states (13 atoms): 28 s on 16 vCPUs (AMD EPYC).", "ωB97M-V single point of a molecule in the DFT code, with a search for lower electronic states (13 atoms): 74 s on 16 vCPUs (AMD EPYC).", "rev-vdW-DF2 single points on 4 structures in the DFT code, with a search for lower electronic states (122 atoms): 231 s on 16 vCPUs (AMD EPYC).", "optB88-vdW single points on 4 structures in the DFT code, with a search for lower electronic states (122 atoms): 291 s on 16 vCPUs (Intel Xeon).", "HSE06-D3(BJ) single points on 4 structures in the DFT code, with a search for lower electronic states (122 atoms): 2,368 s on 16 vCPUs (Intel Xeon).", "ωB97M-V single points on 4 structures in the DFT code, with a search for lower electronic states (122 atoms): 3,032 s on 16 vCPUs (AMD EPYC).", "r²SCAN+rVV10 force constants by finite differences in the DFT code, 17 runs (109 to 122 atoms): 206 to 1,103 s each on 16 vCPUs (AMD EPYC, Intel Xeon).", "r²SCAN+rVV10 force constants by finite differences in the DFT code, 3 runs (2 to 13 atoms): 25 to 839 s each on 8 vCPUs (AMD EPYC, Intel Xeon)."]}